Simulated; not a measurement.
{"formula": "Hf4SnSb7", "space_group": "Pm", "property": "electric field gradients and quadrupole couplings", "method": {"name": "r²SCAN", "program": "dft", "known_error": "In our tests on 74 crystals, 83 quadrupole couplings of various elements lay typically 10% from the measured ones, and within 25% four times in five, though small ones can be far off."}, "notes": ["The gradients are for atoms at rest. Vzz is the tensor's principal value of largest size. A coupling is the size of eQVzz/h, for the isotope's tabulated quadrupole moment Q (Stone, IAEA, INDC(NDS)-0833, 2021). A site's number counts its element's sites in the structure's order.", "Spin–orbit coupling is left out, which can move the gradients at and beside Hf, Sn and Sb. In our tests it moved some heavy elements' by next to nothing, and Bi's in Bi₂Se₃ by over half.", "The remaining notes are on the crystal's structure and ground state.", "r²SCAN puts grey tin, the reference for Sn, about 0.1 eV per atom too far below white tin, the metal (against the real difference in Mehl et al., arXiv:2010.07168). So a metal's formation energy can be about 0.1 eV too high for each Sn atom, as our fit to measured intermetallics also finds, with a wide scatter. That changes its energy above the hull only where elemental Sn is a competing phase."], "caution": "Some of these results are doubtful; see the notes after them.", "values": {"sites": {"Hf1": {"Vzz_1e21_V_per_m2": -12.3, "asymmetry": 0.11, "isotope": "177Hf", "quadrupole_coupling_size_MHz": 1006, "highest_NQR_line_MHz": 215}, "Hf2": {"Vzz_1e21_V_per_m2": -9.44, "asymmetry": 0.02, "isotope": "177Hf", "quadrupole_coupling_size_MHz": 769, "highest_NQR_line_MHz": 165}, "Hf3": {"Vzz_1e21_V_per_m2": -8.99, "asymmetry": 0.54, "isotope": "177Hf", "quadrupole_coupling_size_MHz": 733, "highest_NQR_line_MHz": 152}, "Hf4": {"Vzz_1e21_V_per_m2": -9.21, "asymmetry": 0.21, "isotope": "177Hf", "quadrupole_coupling_size_MHz": 750, "highest_NQR_line_MHz": 160}, "Sn": {"Vzz_1e21_V_per_m2": -27.1, "asymmetry": 0.02}, "Sb1": {"Vzz_1e21_V_per_m2": 9.94, "asymmetry": 0.23, "Vzz_axis": "at 52° to its shortest bond (to Hf)", "isotope": "121Sb", "quadrupole_coupling_size_MHz": 131, "highest_NQR_line_MHz": 38.7}, "Sb2": {"Vzz_1e21_V_per_m2": -30.1, "asymmetry": 0.23, "Vzz_axis": "at 87° to its shortest bond (to Sb)", "isotope": "121Sb", "quadrupole_coupling_size_MHz": 395, "highest_NQR_line_MHz": 117}, "Sb3": {"Vzz_1e21_V_per_m2": 9.69, "asymmetry": 0.44, "Vzz_axis": "at 54° to its shortest bond (to Hf)", "isotope": "121Sb", "quadrupole_coupling_size_MHz": 127, "highest_NQR_line_MHz": 36.8}, "Sb4": {"Vzz_1e21_V_per_m2": -30.3, "asymmetry": 0.21, "Vzz_axis": "at 34° to its shortest bond (to Hf)", "isotope": "121Sb", "quadrupole_coupling_size_MHz": 398, "highest_NQR_line_MHz": 118}, "Sb5": {"Vzz_1e21_V_per_m2": 9.74, "asymmetry": 0.49, "Vzz_axis": "at 53° to its shortest bond (to Hf)", "isotope": "121Sb", "quadrupole_coupling_size_MHz": 128, "highest_NQR_line_MHz": 36.8}, "Sb6": {"Vzz_1e21_V_per_m2": -21.9, "asymmetry": 0.27, "Vzz_axis": "at 88° to its shortest bond (to Sn)", "isotope": "121Sb", "quadrupole_coupling_size_MHz": 288, "highest_NQR_line_MHz": 85.2}, "Sb7": {"Vzz_1e21_V_per_m2": 11.9, "asymmetry": 0.32, "Vzz_axis": "at 57° to its shortest bond (to Hf)", "isotope": "121Sb", "quadrupole_coupling_size_MHz": 156, "highest_NQR_line_MHz": 46.0}}}, "structure": {"cell": {"a": 7.392, "b": 3.999, "c": 9.647, "beta": 89.98}, "sites": [["Hf", "1a", 0, 0, 0], ["Hf", "1a", 0.5006, 0, 0.8186], ["Hf", "1b", 0.0243, 0.5, 0.4951], ["Hf", "1b", 0.5224, 0.5, 0.3225], ["Sn", "1a", 0.8968, 0, 0.7064], ["Sb", "1a", 0.3303, 0, 0.5104], ["Sb", "1a", 0.3949, 0, 0.1134], ["Sb", "1a", 0.8297, 0, 0.3076], ["Sb", "1b", 0.1315, 0.5, 0.2049], ["Sb", "1b", 0.1876, 0.5, 0.8076], ["Sb", "1b", 0.6391, 0.5, 0.6153], ["Sb", "1b", 0.6931, 0.5, 0.0085]], "relaxed_in": "r²SCAN", "starting_structure": "a guess, made by putting other elements into another crystal's structure, and relaxing or resizing it with learned potentials"}, "ground_state": {"method": "r²SCAN", "program": "dft", "energy_above_hull_meV_per_atom": 12, "magnetic_order": "none"}, "notes_on_the_results": {"notes": ["By Löwdin's projections, Sb2's p orbital along the axis of Vzz holds 1.31 electrons, and the two across it 1.01 each on average; Sb4's p orbital along the axis of Vzz holds 1.31 electrons, and the two across it 1.01 each on average; Sb6's p orbital along the axis of Vzz holds 1.29 electrons, and the two across it 1.05 each on average. These counts move charge from anions to cations, so they compare only between sites with like neighbours, and to about 0.03 electron. In our tests such counts followed large changes of a gradient, but not always those of about 10%.", "At Hf1, Hf2, Hf3, Hf4 and Sn, a coarser mesh of k-points may change the gradient by up to a quarter, or by 0.04 × 10²¹ V/m² where it is small."]}, "run_times": {"this_property": ["r²SCAN single point with electric field gradients, 2 runs (12 atoms): 28 s (320 k-points) and 63 s (660 k-points) on 16 vCPUs (AMD EPYC).", "r²SCAN single point (12 atoms, 320 k-points): 43 s on 16 vCPUs (AMD EPYC).", "Together these used 36 vCPU-minutes."]}}